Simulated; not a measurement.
{"formula": "Sr3CaF8", "space_group": "I4/mmm", "property": "Seebeck coefficient against doping and temperature", "of": {"carriers": "electrons"}, "method": {"name": "Boltzmann equation at a constant relaxation time, on HSE06's bands with spin–orbit coupling, as our own script fitted them to its levels and r²SCAN's", "program": "The DFT code and BoltzTraP2 26.3.1", "known_error": "In our only tests with gaps over 1 eV in r²SCAN, on three oxides and TiCoSb, whose gaps reach 2.2 eV, it fell short of all 14 measured coefficients, typically by a third."}, "notes": ["BoltzTraP2 interpolated the bands from 104 k-points that symmetry leaves distinct, and misses further points near the edges by about 3 meV.", "Each mass is that of one parabolic band with as many electrons and the same conductivity or Seebeck coefficient.", "The values without an axis are for grains of all orientations side by side.", "While one sign of carrier conducts, the coefficient depends on how the relaxation time changes with energy, and not on its length. The second set of values has scattering in proportion to the density of states, which in doped crystals missed measurements by more, nearly always falling short, and sometimes had the wrong sign.", "The highest power factor is sought among the dopings of 10¹⁷ to 10²¹ per cm³ that give the coefficient the carriers' own sign, and leave the Fermi level within 0.5 eV of the gap.", "Doping only moves the Fermi level in the static crystal's bands, which is crude at 10²¹ per cm³. Phonon drag and polarons are left out, and whether the crystal can be so doped or so heated isn't calculated.", "The remaining notes are on the crystal's structure and ground state.", "The gap of a halide in r²SCAN is typically 25 to 35% too narrow, by our tests."], "caution": "Some of these results are doubtful; see the notes after them.", "values": {"net_doping_per_cm3": [1e+18, 1e+19, 1e+20, 1e+21], "seebeck_coefficient_microvolt_per_K": {"300 K": [-413, -222, -73, null], "600 K": [-503, -307, -130, null], "900 K": [-556, -359, -173, null]}, "seebeck_coefficient_with_scattering_by_density_of_states_microvolt_per_K": {"300 K": [-364, -179, -49, null], "600 K": [-455, -261, -95, null], "900 K": [-507, -311, -131, null]}, "seebeck_coefficient_by_axis_microvolt_per_K": {"a": {"300 K": [-413, -222, -73, null], "600 K": [-503, -307, -131, null], "900 K": [-556, -359, -173, null]}, "c": {"300 K": [-413, -221, -73, null], "600 K": [-503, -307, -130, null], "900 K": [-556, -358, -173, null]}}, "conductivity_over_relaxation_time_1e18_per_ohm_m_s": {"300 K": [0.052, 0.52, 5.1, null], "600 K": [0.051, 0.51, 5.0, null], "900 K": [0.05, 0.5, 4.9, null]}, "conductivity_over_relaxation_time_by_axis_1e18_per_ohm_m_s": {"a": {"300 K": [0.052, 0.52, 5.1, null], "600 K": [0.051, 0.51, 5.0, null], "900 K": [0.05, 0.5, 4.9, null]}, "c": {"300 K": [0.052, 0.52, 5.0, null], "600 K": [0.051, 0.51, 5.0, null], "900 K": [0.05, 0.5, 4.9, null]}}, "fermi_level_above_the_conduction_band_bottom_eV": {"300 K": [-0.06, 0.01, 0.14, null], "600 K": [-0.17, -0.05, 0.12, null], "900 K": [-0.31, -0.12, 0.1, null]}, "conductivity_mass_in_electron_masses": {"300 K": [0.54, 0.54, 0.56, null], "600 K": [0.55, 0.55, 0.57, null], "900 K": [0.56, 0.57, 0.58, null]}, "seebeck_mass_in_electron_masses": {"300 K": [0.54, 0.54, 0.54, null], "600 K": [0.54, 0.54, 0.54, null], "900 K": [0.54, 0.54, 0.54, null]}, "highest_power_factor_over_relaxation_time_1e10_W_per_m_K2_s": {"300 K": 3.1, "600 K": 8.5, "900 K": 15}, "doping_at_that_power_factor_per_cm3": {"300 K": 4e+19, "600 K": 9e+19, "900 K": 2e+20}, "seebeck_coefficient_at_that_power_factor_microvolt_per_K": {"300 K": -130, "600 K": -136, "900 K": -136}, "gap_of_these_bands_eV": 9.05}, "structure": {"cell": {"a": 5.707, "c": 11.401}, "sites": [["Sr", "2a", 0, 0, 0], ["Sr", "4d", 0, 0.5, 0.25], ["Ca", "2b", 0, 0, 0.5], ["F", "16m", 0.243, 0.243, 0.3781]], "relaxed_in": "r²SCAN", "starting_structure": "a calculated one from the Alexandria database"}, "ground_state": {"method": "r²SCAN", "program": "dft", "energy_above_hull_meV_per_atom": 10, "magnetic_order": "none"}, "notes_on_the_results": {"notes": ["The bands are r²SCAN's, corrected by a fit to HSE06's own levels at 53 k-points. Near the edges the fit misses a point that is left out of it by about 3 meV, on average.", "The bands have a gap of 9.05 eV, against a gap of 7.62 eV in r²SCAN with spin–orbit coupling.", "Within 0.3 eV of their bottom, the conduction bands have minima at Γ (one valley).", "A null Seebeck coefficient at one doping is where the Fermi level would lie over 0.5 eV beyond the gap, which wasn't calculated."]}, "run_times": {"this_property": ["r²SCAN+SOC single point with band energies, 5 runs (12 atoms, 75 k-points): from 6 s (bands at 5 k-points) to 24 s (bands at 84 k-points) on 16 vCPUs (AMD EPYC), summing to 60 s.", "Gaussian-process model of a hybrid's correction to the bands, 3 runs: 1 to 3 s each on 4 vCPUs (Intel Xeon), summing to 6 s.", "HSE06+SOC single point with band energies, 2 runs (12 atoms, 16 k-points, light settings): 65 s (bands at 28 k-points) and 75 s (bands at 20 k-points) on 16 vCPUs (AMD EPYC).", "BoltzTraP2, band interpolation and Boltzmann transport (12 atoms, 18 bands, 104 irreducible k-points): 9 s on 4 vCPUs (Intel Xeon).", "BoltzTraP2, band interpolation and search for valleys (12 atoms, 18 bands, 104 irreducible k-points): 3 s on 4 vCPUs (Intel Xeon).", "Together these used 55 vCPU-minutes."]}}